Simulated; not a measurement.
{"formula": "SnTe3O8", "space_group": "Ia-3", "property": "point defect", "of": {"defect": "O vacancy", "site": ["O", "16c", 0.1662, 0.1662, 0.1662]}, "method": {"name": "DD-RSH-CAM supercell at one k-point, with the atoms held where r²SCAN left them after a search in PBEsol, and corrected for its size", "program": "VASP 6.6.1, with our DFT code for the band gap and the permittivities, and pydefect 0.10.1 for the correction", "known_error": "Seven anion vacancies' levels were 0.2 eV from measured ones on average."}, "notes": ["VASP then ran DD-RSH-CAM on seven of the defect's structures and on the perfect cell, with the atoms held. Those are the states that were stable in r²SCAN or might become so, and the hybrid hasn't tested any other charge. The valence-band top is the perfect cell's highest level, moved by r²SCAN's step from its k-point to the true top, and the gap of 5.8 eV is DD-RSH-CAM's by our DFT code. These values leave out spin–orbit coupling, which narrows the ground state's gap by 0.05 eV. DD-RSH-CAM's share of exact exchange falls from 100% at short range to 24% at long range, which is the inverse of the crystal's electronic permittivity, and is half way between at 0.4 Å.", "Only the nearest neighbours are listed, so longer bonds may be left out.", "In our tests on nine oxides of Zn, Cd or main-group metals, DD-RSH-CAM's gap was always wider than the measured one, by 0.7 eV on average. So this gap may be too wide, and levels may lie nearer one edge or both than is given.", "The remaining notes are on the crystal's structure and ground state.", "The gap in r²SCAN is typically 20 to 30% too narrow, by our tests."], "caution": "Some of these results are doubtful; see the notes after them.", "structure": {"cell": {"a": 11.256}, "sites": [["Sn", "8a", 0, 0, 0], ["Te", "24d", 0.2024, 0, 0.25], ["O", "16c", 0.1662, 0.1662, 0.1662], ["O", "48e", 0.0674, 0.1391, 0.5966]], "relaxed_in": "r²SCAN", "starting_structure": "a measured one from the Crystallography Open Database"}, "values": {"host_band_gap_eV": 5.81, "stable_charges": [2, 0], "further_charges_may_be_stable": true, "transition_levels": [{"charges": "+2/0", "above_valence_band_eV": 3.41, "below_conduction_band_eV": 2.4}]}, "ground_state": {"method": "r²SCAN", "program": "our DFT code", "energy_above_hull_meV_per_atom": 0, "magnetic_order": "none"}, "notes_on_the_results": {"notes": ["Charges from +2 to −4 were calculated, in a supercell of 48 atoms whose images lie 9.7 Å apart. There, at one mean-value k-point, away from Γ, VASP relaxed 18 defect structures with PBEsol, and then, with r²SCAN, the best at each charge that the defect held. A relaxation stops, often at its first step in the second functional, once it is predicted to gain under 4 meV more in the first or 8 meV in the second, and that gain is counted. One that runs out of steps may have up to 50 meV left. The size correction (after Kumagai and Oba) uses a static permittivity of 64. Of two sites it is on the one that is lowest at a charge of +2, by 0.51 eV in PBEsol. Its other charges were started only there, and on another site its levels may differ.", "The study in r²SCAN has these doubts. A charge more negative than −2 would be unusual for this defect, and isn't counted. Whether a charge more negative than 0 is stable isn't known, since that turns on an energy that this method can't give. The hybrid ran only on its structures, so a level beside a charge of −4 isn't settled here either.", "As the Fermi level rises through the gap, the defect's charge seems to go from +2 to 0, then −4. (+2/0) lies 3.41 eV above the valence-band top and 2.40 eV below the conduction-band bottom. It takes more than one electron at once (negative U), and there the charge +1 lies 0.39 eV higher. (0/−4) isn't settled, and came out 4.64 eV above the valence-band top and 1.17 eV below the conduction-band bottom. It takes more than one electron at once (negative U), and there the charge −1 lies 0.41 eV higher, −2 lies 0.33 eV higher and −3 lies 0.47 eV higher.", "Counting from the valence-band top, the study from r²SCAN's energies, in HSE06's gap of 4.7 eV, has (+2/0) at 2.73 eV; (0/−4) at 3.75 eV. That puts (+2/0) 1.92 eV and (0/−4) 0.90 eV below HSE06's conduction-band bottom. Not all of that study's levels are settled.", "At a charge of +2, its 3 nearest Te (at first 2.13 Å away) move about 0.3 Å outwards, and its 3 nearest O (at first 2.58 Å away) move about 0.05 Å inwards. At a charge of 0, its 3 nearest Te (at first 2.13 Å away) move by up to 0.3 Å outwards and 0.7 Å inwards, and its 3 nearest O (at first 2.58 Å away) move by under 0.05 Å on average. At a charge of −4, one Te atom nearby moves 1.3 Å towards the site, and then has 1 O at 2.33 Å and 2 Te at 2.76 Å.", "At a charge of −4, DD-RSH-CAM leaves a force of 1.3 eV/Å, net of any in the perfect cell, on an atom, so that state might gain up to some tenths of an eV by relaxing.", "At a charge of −4 the defect has more electrons than its kind usually holds. The extra electrons may be trapped on the host's atoms beside it, and no run shows whether they would be lower if trapped far away."]}, "run_times": {"this_property": ["Our DFT code, r²SCAN DFPT permittivity and Born charges with their ground state (48 atoms, 3×3×3 k-mesh, further k-points of its own for the field's response): 49 s on 16 vCPUs (AMD EPYC).", "Our DFT code, RPA@r²SCAN dielectric matrix at one q-point with its ground state (48 atoms, 1 k-point, 2,975 empty bands, 100 eV screening cutoff): 3.3 min on 16 vCPUs (Intel Xeon).", "Our DFT code, DD-RSH-CAM single point (48 atoms, 2×2×2 k-mesh): 4.8 min on 16 vCPUs (Intel Xeon).", "Our DFT code, r²SCAN single point (48 atoms, 3×3×3 k-mesh): 22 s on 4 vCPUs (Intel Xeon).", "Our DFT code, HSE06 single point (48 atoms, 2×2×2 k-mesh): 2.0 min on 16 vCPUs (Intel Xeon).", "Our DFT code, r²SCAN single point with band energies (48 atoms, 3×3×3 k-mesh, bands at 4 k-points): 21 s on 16 vCPUs (AMD EPYC).", "Our DFT code, r²SCAN DFPT Γ-point phonons, permittivity and Born charges with their ground state (48 atoms, 3×3×3 k-mesh, further k-points of its own for the field's response): 3.2 min on 16 vCPUs (AMD EPYC).", "pydefect, finite-size charge corrections, 27 runs: 2 to 4 s each on 4 vCPUs, summing to 70 s.", "Its runs, timed or not, include those on the perfect crystal, and the semilocal search for the defect's structures."]}}